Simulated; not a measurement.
{"formula": "CsBiSiS4", "space_group": "P2_1/c", "property": "infrared spectrum", "method": {"name": "r²SCAN+rVV10, from the harmonic vibrations at Γ and the Born charges, with the response to a field in r²SCAN", "program": "dft", "known_error": "In our tests of r²SCAN on 200 measured infrared and Raman lines of 41 crystals, half of the frequencies were within 1.6% and nine in ten within 7%, soft ones worst, but no intensity was compared with a measurement."}, "notes": ["By symmetry, the optical modes are 21Ag + 21Bg, seen in Raman spectra alone; and 20Au + 19Bu, seen in infrared spectra alone.", "Only a few kinds of bond are examined in naming a mode's motion, so it may also stretch others.", "The lines are at their harmonic, transverse frequencies. Stability away from Γ wasn't calculated. Intensities are areas, averaged over directions and for a mole of the formula as it's written. A relative one has the largest as 100, and is null where symmetry forbids the line. Brackets give the direction of the field that is absorbed. Only the main shares of the kinetic energy are given.", "The values leave out spin–orbit coupling.", "The remaining notes are on the crystal's structure and ground state.", "Without spin–orbit coupling, the gap in r²SCAN+rVV10 of a compound of Pb, Bi or Po can be far wider than the real one, as it is in PbTe and Bi₂Te₃.", "With spin–orbit coupling a gap in r²SCAN+rVV10 is usually too narrow, so it needn't be nearer the real one than the gap without."], "caution": "Some of these results are doubtful; see the notes after them.", "structure": {"cell": {"a": 9.348, "b": 6.856, "c": 12.892, "beta": 109.01}, "sites": [["Cs", "4e", 0.0676, 0.2492, 0.3917], ["Bi", "4e", 0.448, 0.6606, 0.6307], ["Si", "4e", 0.3244, 0.7492, 0.3482], ["S", "4e", 0.1888, 0.7436, 0.4506], ["S", "4e", 0.2844, 0.5172, 0.2341], ["S", "4e", 0.2929, 0.4887, 0.756], ["S", "4e", 0.4406, 0.2169, 0.0533]], "relaxed_in": "r²SCAN+rVV10", "starting_structure": "a measured one from the Crystallography Open Database"}, "values": {"infrared_active_lines": 39, "strongest_line_cm-1": 554, "its_intensity_km_per_mol": 545, "total_intensity_km_per_mol": 2744, "highest_polar_longitudinal_frequency_cm-1": 579, "lines": [{"frequency_cm-1": 32, "symmetry": "Ag", "relative_intensity": null, "raman_active": true, "kinetic_energy": "Cs 70%, S 17%"}, {"frequency_cm-1": 35, "symmetry": "Au (∥ b)", "relative_intensity": 0, "raman_active": false, "kinetic_energy": "Cs 91%"}, {"frequency_cm-1": 36, "symmetry": "Bu (⊥ b)", "relative_intensity": 0, "raman_active": false, "kinetic_energy": "Cs 71%, Bi 19%"}, {"frequency_cm-1": 38, "symmetry": "Bg", "relative_intensity": null, "raman_active": true, "kinetic_energy": "Cs 90%"}, {"frequency_cm-1": 41, "symmetry": "Ag", "relative_intensity": null, "raman_active": true, "kinetic_energy": "Cs 66%, Bi 26%"}, {"frequency_cm-1": 41, "symmetry": "Au (∥ b)", "relative_intensity": 3, "raman_active": false, "kinetic_energy": "Bi 82%"}, {"frequency_cm-1": 42, "symmetry": "Ag", "relative_intensity": null, "raman_active": true, "kinetic_energy": "Bi 77%"}, {"frequency_cm-1": 46, "symmetry": "Bg", "relative_intensity": null, "raman_active": true, "kinetic_energy": "Cs 48%, Bi 38%"}, {"frequency_cm-1": 46, "symmetry": "Bu (⊥ b)", "relative_intensity": 0, "raman_active": false, "kinetic_energy": "Cs 70%"}, {"frequency_cm-1": 51, "symmetry": "Au (∥ b)", "relative_intensity": 0, "raman_active": false, "kinetic_energy": "Cs 63%, Bi 34%"}, {"frequency_cm-1": 55, "symmetry": "Bg", "relative_intensity": null, "raman_active": true, "kinetic_energy": "Cs 57%, Bi 27%"}, {"frequency_cm-1": 56, "symmetry": "Bu (⊥ b)", "relative_intensity": 7, "raman_active": false, "kinetic_energy": "Bi 68%, Cs 20%"}, {"frequency_cm-1": 59, "symmetry": "Ag", "relative_intensity": null, "raman_active": true, "kinetic_energy": "Bi 62%, Cs 34%"}, {"frequency_cm-1": 62, "symmetry": "Au (∥ b)", "relative_intensity": 8, "raman_active": false, "kinetic_energy": "Bi 55%, S 31%"}, {"frequency_cm-1": 62, "symmetry": "Ag", "relative_intensity": null, "raman_active": true, "kinetic_energy": "Cs 80%"}, {"frequency_cm-1": 62, "symmetry": "Bg", "relative_intensity": null, "raman_active": true, "kinetic_energy": "Bi 72%, Cs 18%"}, {"frequency_cm-1": 68, "symmetry": "Ag", "relative_intensity": null, "raman_active": true, "kinetic_energy": "Bi 83%"}, {"frequency_cm-1": 70, "symmetry": "Au (∥ b)", "relative_intensity": 0, "raman_active": false, "kinetic_energy": "Cs 86%"}, {"frequency_cm-1": 71, "symmetry": "Bg", "relative_intensity": null, "raman_active": true, "kinetic_energy": "Cs 58%, Bi 37%"}, {"frequency_cm-1": 77, "symmetry": "Bg", "relative_intensity": null, "raman_active": true, "kinetic_energy": "S 53%, Bi 24%"}, {"frequency_cm-1": 79, "symmetry": "Ag", "relative_intensity": null, "raman_active": true, "kinetic_energy": "S 63%, Cs 21%", "motion": "stretches Bi–S"}, {"frequency_cm-1": 81, "symmetry": "Bu (⊥ b)", "relative_intensity": 5, "raman_active": false, "kinetic_energy": "Cs 68%, Bi 23%"}, {"frequency_cm-1": 82, "symmetry": "Au (∥ b)", "relative_intensity": 28, "raman_active": false, "kinetic_energy": "S 67%, Bi 15%", "motion": "stretches Bi–S"}, {"frequency_cm-1": 89, "symmetry": "Bu (⊥ b)", "relative_intensity": 19, "raman_active": false, "kinetic_energy": "S 84%", "motion": "turns SiS₄ groups"}, {"frequency_cm-1": 96, "symmetry": "Bg", "relative_intensity": null, "raman_active": true, "kinetic_energy": "Bi 52%, S 34%"}, {"frequency_cm-1": 101, "symmetry": "Bu (⊥ b)", "relative_intensity": 32, "raman_active": false, "kinetic_energy": "S 60%, Si 16%", "motion": "shifts SiS₄ groups"}, {"frequency_cm-1": 104, "symmetry": "Ag", "relative_intensity": null, "raman_active": true, "kinetic_energy": "S 74%"}, {"frequency_cm-1": 112, "symmetry": "Bg", "relative_intensity": null, "raman_active": true, "kinetic_energy": "S 84%", "motion": "turns SiS₄ groups"}, {"frequency_cm-1": 113, "symmetry": "Au (∥ b)", "relative_intensity": 1, "raman_active": false, "kinetic_energy": "S 75%"}, {"frequency_cm-1": 122, "symmetry": "Au (∥ b)", "relative_intensity": 6, "raman_active": false, "kinetic_energy": "S 77%"}, {"frequency_cm-1": 125, "symmetry": "Bu (⊥ b)", "relative_intensity": 41, "raman_active": false, "kinetic_energy": "S 64%, Bi 29%"}, {"frequency_cm-1": 131, "symmetry": "Ag", "relative_intensity": null, "raman_active": true, "kinetic_energy": "S 84%"}, {"frequency_cm-1": 136, "symmetry": "Bg", "relative_intensity": null, "raman_active": true, "kinetic_energy": "S 78%, Si 17%", "motion": "shifts SiS₄ groups"}, {"frequency_cm-1": 140, "symmetry": "Au (∥ b)", "relative_intensity": 1, "raman_active": false, "kinetic_energy": "S 84%", "motion": "turns SiS₄ groups"}, {"frequency_cm-1": 141, "symmetry": "Ag", "relative_intensity": null, "raman_active": true, "kinetic_energy": "S 76%, Si 19%", "motion": "shifts SiS₄ groups"}, {"frequency_cm-1": 146, "symmetry": "Bu (⊥ b)", "relative_intensity": 17, "raman_active": false, "kinetic_energy": "S 55%, Bi 25%, Si 19%", "motion": "stretches Bi–S"}, {"frequency_cm-1": 153, "symmetry": "Bg", "relative_intensity": null, "raman_active": true, "kinetic_energy": "S 87%", "motion": "turns SiS₄ groups"}, {"frequency_cm-1": 155, "symmetry": "Bu (⊥ b)", "relative_intensity": 14, "raman_active": false, "kinetic_energy": "S 89%", "motion": "turns SiS₄ groups"}, {"frequency_cm-1": 158, "symmetry": "Ag", "relative_intensity": null, "raman_active": true, "kinetic_energy": "S 94%", "motion": "turns SiS₄ groups"}, {"frequency_cm-1": 159, "symmetry": "Au (∥ b)", "relative_intensity": 4, "raman_active": false, "kinetic_energy": "S 73%, Si 17%"}, {"frequency_cm-1": 162, "symmetry": "Bg", "relative_intensity": null, "raman_active": true, "kinetic_energy": "S 71%, Bi 18%", "motion": "stretches Bi–S"}, {"frequency_cm-1": 174, "symmetry": "Ag", "relative_intensity": null, "raman_active": true, "kinetic_energy": "S 83%, Si 15%", "motion": "stretches Bi–S"}, {"frequency_cm-1": 177, "symmetry": "Bu (⊥ b)", "relative_intensity": 4, "raman_active": false, "kinetic_energy": "S 95%", "motion": "bends SiS₄ groups"}, {"frequency_cm-1": 181, "symmetry": "Bg", "relative_intensity": null, "raman_active": true, "kinetic_energy": "S 86%", "motion": "turns SiS₄ groups"}, {"frequency_cm-1": 185, "symmetry": "Au (∥ b)", "relative_intensity": 2, "raman_active": false, "kinetic_energy": "S 77%", "motion": "stretches Bi–S"}, {"frequency_cm-1": 191, "symmetry": "Bg", "relative_intensity": null, "raman_active": true, "kinetic_energy": "S 92%", "motion": "bends SiS₄ groups"}, {"frequency_cm-1": 194, "symmetry": "Au (∥ b)", "relative_intensity": 0, "raman_active": false, "kinetic_energy": "S 96%", "motion": "bends SiS₄ groups"}, {"frequency_cm-1": 198, "symmetry": "Ag", "relative_intensity": null, "raman_active": true, "kinetic_energy": "S 91%", "motion": "bends SiS₄ groups"}, {"frequency_cm-1": 206, "symmetry": "Bu (⊥ b)", "relative_intensity": 0, "raman_active": false, "kinetic_energy": "S 97%", "motion": "turns SiS₄ groups"}, {"frequency_cm-1": 216, "symmetry": "Bg", "relative_intensity": null, "raman_active": true, "kinetic_energy": "S 91%", "motion": "bends SiS₄ groups"}, {"frequency_cm-1": 228, "symmetry": "Bu (⊥ b)", "relative_intensity": 1, "raman_active": false, "kinetic_energy": "S 89%", "motion": "bends SiS₄ groups"}, {"frequency_cm-1": 230, "symmetry": "Au (∥ b)", "relative_intensity": 12, "raman_active": false, "kinetic_energy": "S 87%", "motion": "bends SiS₄ groups"}, {"frequency_cm-1": 232, "symmetry": "Ag", "relative_intensity": null, "raman_active": true, "kinetic_energy": "S 93%", "motion": "bends SiS₄ groups"}, {"frequency_cm-1": 243, "symmetry": "Bg", "relative_intensity": null, "raman_active": true, "kinetic_energy": "S 93%", "motion": "bends SiS₄ groups"}, {"frequency_cm-1": 244, "symmetry": "Ag", "relative_intensity": null, "raman_active": true, "kinetic_energy": "S 91%", "motion": "bends SiS₄ groups"}, {"frequency_cm-1": 245, "symmetry": "Au (∥ b)", "relative_intensity": 0, "raman_active": false, "kinetic_energy": "S 96%", "motion": "bends SiS₄ groups"}, {"frequency_cm-1": 247, "symmetry": "Bu (⊥ b)", "relative_intensity": 33, "raman_active": false, "kinetic_energy": "S 83%, Si 17%", "motion": "bends SiS₄ groups"}, {"frequency_cm-1": 258, "symmetry": "Ag", "relative_intensity": null, "raman_active": true, "kinetic_energy": "S 89%", "motion": "bends SiS₄ groups"}, {"frequency_cm-1": 264, "symmetry": "Bu (⊥ b)", "relative_intensity": 12, "raman_active": false, "kinetic_energy": "S 93%", "motion": "bends SiS₄ groups"}, {"frequency_cm-1": 266, "symmetry": "Au (∥ b)", "relative_intensity": 6, "raman_active": false, "kinetic_energy": "S 87%", "motion": "bends SiS₄ groups"}, {"frequency_cm-1": 274, "symmetry": "Bg", "relative_intensity": null, "raman_active": true, "kinetic_energy": "S 92%", "motion": "bends SiS₄ groups"}, {"frequency_cm-1": 276, "symmetry": "Bu (⊥ b)", "relative_intensity": 9, "raman_active": false, "kinetic_energy": "S 91%", "motion": "bends SiS₄ groups"}, {"frequency_cm-1": 283, "symmetry": "Ag", "relative_intensity": null, "raman_active": true, "kinetic_energy": "S 93%", "motion": "bends SiS₄ groups"}, {"frequency_cm-1": 283, "symmetry": "Au (∥ b)", "relative_intensity": 6, "raman_active": false, "kinetic_energy": "S 94%", "motion": "bends SiS₄ groups"}, {"frequency_cm-1": 291, "symmetry": "Bg", "relative_intensity": null, "raman_active": true, "kinetic_energy": "S 93%", "motion": "bends SiS₄ groups"}, {"frequency_cm-1": 394, "symmetry": "Bg", "relative_intensity": null, "raman_active": true, "kinetic_energy": "S 99%", "motion": "stretches Si–S symmetrically"}, {"frequency_cm-1": 394, "symmetry": "Ag", "relative_intensity": null, "raman_active": true, "kinetic_energy": "S 99%", "motion": "stretches Si–S symmetrically"}, {"frequency_cm-1": 396, "symmetry": "Bu (⊥ b)", "relative_intensity": 2, "raman_active": false, "kinetic_energy": "S 99%", "motion": "stretches Si–S symmetrically"}, {"frequency_cm-1": 397, "symmetry": "Au (∥ b)", "relative_intensity": 0, "raman_active": false, "kinetic_energy": "S 100%", "motion": "stretches Si–S symmetrically"}, {"frequency_cm-1": 494, "symmetry": "Au (∥ b)", "relative_intensity": 3, "raman_active": false, "kinetic_energy": "Si 61%, S 39%", "motion": "stretches Si–S antisymmetrically"}, {"frequency_cm-1": 496, "symmetry": "Ag", "relative_intensity": null, "raman_active": true, "kinetic_energy": "Si 61%, S 39%", "motion": "stretches Si–S antisymmetrically"}, {"frequency_cm-1": 499, "symmetry": "Bu (⊥ b)", "relative_intensity": 25, "raman_active": false, "kinetic_energy": "Si 60%, S 39%", "motion": "stretches Si–S antisymmetrically"}, {"frequency_cm-1": 501, "symmetry": "Bg", "relative_intensity": null, "raman_active": true, "kinetic_energy": "Si 62%, S 38%", "motion": "stretches Si–S antisymmetrically"}, {"frequency_cm-1": 520, "symmetry": "Au (∥ b)", "relative_intensity": 83, "raman_active": false, "kinetic_energy": "Si 63%, S 37%", "motion": "stretches Si–S antisymmetrically"}, {"frequency_cm-1": 523, "symmetry": "Ag", "relative_intensity": null, "raman_active": true, "kinetic_energy": "Si 63%, S 37%", "motion": "stretches Si–S antisymmetrically"}, {"frequency_cm-1": 523, "symmetry": "Bu (⊥ b)", "relative_intensity": 13, "raman_active": false, "kinetic_energy": "Si 64%, S 36%", "motion": "stretches Si–S antisymmetrically"}, {"frequency_cm-1": 525, "symmetry": "Bg", "relative_intensity": null, "raman_active": true, "kinetic_energy": "Si 64%, S 36%", "motion": "stretches Si–S antisymmetrically"}, {"frequency_cm-1": 546, "symmetry": "Ag", "relative_intensity": null, "raman_active": true, "kinetic_energy": "Si 65%, S 34%", "motion": "stretches Si–S antisymmetrically"}, {"frequency_cm-1": 554, "symmetry": "Bu (⊥ b)", "relative_intensity": 100, "raman_active": false, "kinetic_energy": "Si 66%, S 34%", "motion": "stretches Si–S antisymmetrically"}, {"frequency_cm-1": 558, "symmetry": "Bg", "relative_intensity": null, "raman_active": true, "kinetic_energy": "Si 65%, S 35%", "motion": "stretches Si–S antisymmetrically"}, {"frequency_cm-1": 568, "symmetry": "Au (∥ b)", "relative_intensity": 0, "raman_active": false, "kinetic_energy": "Si 66%, S 34%", "motion": "stretches Si–S antisymmetrically"}]}, "ground_state": {"method": "r²SCAN+rVV10", "program": "dft", "energy_above_hull_meV_per_atom": 0, "magnetic_order": "none"}, "notes_on_the_results": {"notes": ["The second strongest line, at 520 cm⁻¹, is 83% as strong as the strongest, so a small error could make them change places.", "The Born charges, as means over directions and each element's atoms, are 1.48 for Cs, 4.21 for Bi, 2.29 for Si and −2.00 for S. A line's dipole needn't follow from the mean Born charges, since their principal values run from 1.13 to 2.01 for Cs, from 2.33 to 5.95 for Bi, from 0.74 to 3.86 for Si and from −3.04 to −0.90 for S."]}, "run_times": {"this_property": ["r²SCAN+rVV10 finite-difference Γ-point phonons with their ground state (28 atoms, 24 k-points): 8.8 min on 16 vCPUs (Intel Xeon).", "r²SCAN DFPT permittivity and Born charges with their ground state (28 atoms, 24 k-points, further k-points of its own for the field's response): 98 s on 16 vCPUs (Intel Xeon).", "Together these used 2.8 vCPU-hours."]}}